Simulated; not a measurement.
{"formula": "Rb3RuO3", "space_group": "Cmcm", "property": "Bader charges", "method": {"name": "r²SCAN, with Bader's analysis of the density", "program": "our DFT code", "known_error": "In our tests on over 100 crystals, our DFT code's and VASP's mean charges of an element differed by 0.01 e in the median, and by about 0.3 e at most, in perchlorates, where our DFT code's match a calculation with all the electrons."}, "notes": ["Sites are numbered by element in the order of the structure's list, and are given only where an element's atoms differ by 0.05 e or more.", "A Bader charge is not an oxidation state: in a salt it's usually smaller, and in an alloy it also counts how the atoms share the space.", "Our own script averages the atoms' charges, and gives any maximum of the density on a bond between two like atoms of a non-metal or metalloid to those atoms.", "The remaining notes are on the crystal's structure and ground state.", "r²SCAN can choose the wrong magnetic order, or give one to a crystal that really has none."], "caution": "The crystal's structure or ground state is in some doubt; see the notes after the results.", "structure": {"cell": {"a": 9.418, "b": 11.452, "c": 5.821}, "sites": [["Rb", "4c", 0, 0.1086, 0.25], ["Rb", "8g", 0.2018, 0.3856, 0.25], ["Ru", "4c", 0, 0.7007, 0.25], ["O", "4c", 0, 0.8644, 0.25], ["O", "8g", 0.176, 0.6376, 0.25]], "relaxed_in": "r²SCAN", "starting_structure": "a calculated one from the Alexandria database"}, "values": {"mean_charges_e": {"Rb": 0.82, "Ru": 0.98, "O": -1.14}, "charges_of_unlike_sites_e": {"O1": -1.18, "O2": -1.12}, "mean_basin_volumes_Å3": {"Rb": 26.6, "Ru": 23.6, "O": 17.8}}, "ground_state": {"method": "r²SCAN", "program": "our DFT code", "energy_above_hull_meV_per_atom": 0, "magnetic_order": "antiferromagnetic"}, "notes_on_the_results": {"notes": ["The remaining notes are on the crystal's structure and ground state.", "Without a U, the gap in r²SCAN of a compound with moments on an open d shell can be several times too narrow.", "The ground state leaves out spin–orbit coupling, which is strong on Ru, and can change or remove the moments, and with them the order and any gap."]}, "run_times": {"this_property": ["Our DFT code, r²SCAN single point with Bader charges (14 atoms, 120 k-points, spin-polarised): 44 s on 16 vCPUs (Intel Xeon)."]}}